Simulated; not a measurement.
{"conductor": "NiSi (MnP type)", "space_group": "Pnma (62)", "shape": "a free-standing wire along [010]", "atoms_in_the_bare_cut's_repeat": "Ni2Si2", "nominal_diameter_nm_at_r²SCAN's_lattice": 0.43, "series": ["The wires of NiSi (MnP type) along [010]"], "about": "The ballistic conductance counts the channels that are open along the current, with the atoms at rest. It's the most that this perfect periodic structure could pass, with ideal contacts, and isn't a resistivity: a real line conducts far less once it's longer than a mean free path, and roughness can scatter its surface's states most.", "method": "Plane-wave PAW DFT in VASP, in r²SCAN, PBEsol and RPBE, at 450 eV, with the datasets Si and Ni, about 11 Å of vacuum and no dipole correction. The structure is r²SCAN's, and in PBEsol and RPBE it's scaled evenly to that method's own bulk volume, without being relaxed again. The self-consistent run, which gives the work function, has a Gaussian smearing of 0.06 eV, and k-points that span 60 Å or more. In its fixed potential we took the bands and their slopes at 82 k-points in r²SCAN, on a mesh that is 10 times as fine near the Fermi level. Our own script then continued each level linearly across its cell of that mesh, found the chemical potential at 300 K, and averaged the number of open channels over the electrons' energies. The bulk's values are calculated likewise, along the same direction. The nominal diameter and cross-section are those of a cylinder that holds the conductor's atoms at the bulk's mean volume for an atom. The excess energy is at 0 K, over as much of the bulk crystal as its atoms make. 1 fΩ m² is 10⁻¹⁵ Ω m², and one quantum is 77.5 µS.", "structure_found_by": "Of the round cuts of about this diameter through the crystal, we took the one that breaks the fewest bonds for its girth and keeps near the formula, by a count of bonds and not by DFT. It keeps r²SCAN's bulk lattice along its axis, in the shortest repeat. PBEsol relaxed all its atoms, both as cut and from a shaken start with no symmetry. The shaken one ended no lower, to within 4 meV, so r²SCAN then relaxed the other. Longer repeats and other packings weren't searched, so it needn't be the lowest form, and a real wire might reconstruct or break up. r²SCAN's relaxation has 0.1 eV of smearing, and k-points that span 40 Å or more. With those it also tried a start with parallel moments and one with mixed signs. No moment of 0.1 μB stayed that lowers the cell by 3 meV, so the final runs start with no spin. r²SCAN was also searched again with its final run's settings, from parallel and mixed moments, and the lowest settled state is taken if it's over 3 meV lower, in that method alone and with no further relaxation.", "tests": "Our sums gave free electrons' exact conductance within 1% in one, two and three dimensions, but they can miscount at a node or a small gap, usually upwards, unless the mesh there is very fine. Several metals' bulk conductances are within about 1% of those that a second code, our DFT code, gave by another method, and CoSi's and CuAl2's within 3%. A finer mesh moved most tested bulks' by at most about 1%. In six wires, of Cu, Ru, Mo, NiAl, CoSi and NbAs, a cutoff of 600 eV, 5 Å more vacuum or denser k-points in the self-consistent run moved r²SCAN's conductance by at most 1.3%, its excess energy by 0.2% and its work function by 0.09 eV (2%). Two other settings matter more. ", "lab_check": "The conductance hasn't been checked against measurements. The work functions missed our check, on 24 clean faces of ten elements, in films of 1.5 nm or more, against Derry, Kern and Worth's recommended values (as arXiv:1902.07811 quotes them). On average r²SCAN's were 0.28 eV (5.9%) off, PBEsol's 0.20 eV (4.2%) and RPBE's 0.41 eV (8.7%), mostly too low, where our mark was 5%. Their changes between faces were 38 to 43% off, against a mark of 35%, though about 89% had the right sign.", "doubts": ["Some of these results are doubtful; see the notes after them."], "results": {"r²SCAN": {"ballistic_conductance_along": {"[010]": {"in_quanta_of_2e2_over_h": 0.0047, "per_area_of_the_cross_section_per_fOhm_m2": 0.0026, "the_bulk's_per_fOhm_m2": 0.566, "over_the_bulk's": 0.0045, "quanta_with_the_chemical_potential_shifted_by_eV": {"-0.2": 1.44, "-0.1": 0.101, "+0.1": 0.112, "+0.2": 1.59}, "conductivity_over_the_bulk's_if_all_states_had_one_lifetime": 0.002}}, "gap_eV": 0.35, "density_of_states_at_the_chemical_potential_per_eV_and_atom_of_the_conductor": 0.0024, "the_bulk's_density_of_states": 0.248, "work_function_eV": 4.75, "excess_energy_eV_per_atom": 1.583, "excess_energy_per_nominal_surface_J_m2": 2.27}, "PBEsol": {"lengths_scaled_by": 0.9976, "ballistic_conductance_along": {"[010]": {"in_quanta_of_2e2_over_h": 0.0165, "per_area_of_the_cross_section_per_fOhm_m2": 0.009, "the_bulk's_per_fOhm_m2": 0.577, "over_the_bulk's": 0.0156, "quanta_with_the_chemical_potential_shifted_by_eV": {"-0.2": 1.8, "-0.1": 0.316, "+0.1": 0.347, "+0.2": 2.04}, "conductivity_over_the_bulk's_if_all_states_had_one_lifetime": 0.0074}}, "gap_eV": 0.28, "density_of_states_at_the_chemical_potential_per_eV_and_atom_of_the_conductor": 0.0079, "the_bulk's_density_of_states": 0.258, "work_function_eV": 4.72, "excess_energy_eV_per_atom": 1.663, "excess_energy_per_nominal_surface_J_m2": 2.4}, "RPBE": {"lengths_scaled_by": 1.0158, "ballistic_conductance_along": {"[010]": {"in_quanta_of_2e2_over_h": 0.0512, "per_area_of_the_cross_section_per_fOhm_m2": 0.027, "the_bulk's_per_fOhm_m2": 0.563, "over_the_bulk's": 0.0479, "quanta_with_the_chemical_potential_shifted_by_eV": {"-0.2": 1.93, "-0.1": 0.743, "+0.1": 0.792, "+0.2": 2.19}, "conductivity_over_the_bulk's_if_all_states_had_one_lifetime": 0.0246}}, "gap_eV": 0.22, "density_of_states_at_the_chemical_potential_per_eV_and_atom_of_the_conductor": 0.0234, "the_bulk's_density_of_states": 0.276, "work_function_eV": 4.58, "excess_energy_eV_per_atom": 1.307, "excess_energy_per_nominal_surface_J_m2": 1.82}}, "agreement_on_the_conductance_per_area": {"[010]": {"range_across_methods_as_percent_of_their_mean": 190, "it_is": "below the bulk's in every method"}}, "inside_the_wire": {"about": "In r²SCAN.", "a_bond_joins_atoms_of_the_ideal_cut_within_A": 2.72, "percent_of_the_bulk's_bonds_lost": 56, "mean_change_in_a_bond's_length_percent": -7.5, "widest_distance_across_between_nuclei_A": 3.3, "percent_of_atoms_that_lost_a_bond": 100}, "structure_in_r²SCAN": {"repeat_A": [[3.3378, 0.0, 0.0]], "currents'_directions": {"[010]": [1.0, 0.0, 0.0]}, "atoms_A": [["Ni", 0.834, 3.8, 5.39], ["Ni", 2.503, 3.4, 7.081], ["Si", 2.503, 5.147, 5.682], ["Si", 0.834, 2.053, 6.789]]}, "notes_on_the_results": {"doubts": ["In r²SCAN, PBEsol and RPBE it has a gap, so only thermal carriers conduct, and their number is very unsure, as these functionals usually underestimate gaps. The work function is then counted from within that gap."]}, "run_times": ["r²SCAN relaxation of a bulk crystal, in VASP, 2 runs (8 atoms): 88 to 351 s each on 16 vCPUs (AMD EPYC).", "r²SCAN bands of a bulk crystal, in VASP (8 atoms): 718 s on 32 vCPUs (AMD EPYC).", "PBEsol relaxation of a bulk crystal, in VASP, which ended unfinished (8 atoms): 273 s on 16 vCPUs (AMD EPYC).", "PBEsol relaxation of a bulk crystal, in VASP (8 atoms): 122 s on 16 vCPUs (AMD EPYC).", "PBEsol bands of a bulk crystal, in VASP (8 atoms): 364 s on 32 vCPUs (AMD EPYC).", "RPBE relaxation of a bulk crystal, in VASP, which ended unfinished (8 atoms): 314 s on 16 vCPUs (AMD EPYC).", "RPBE relaxation of a bulk crystal, in VASP (8 atoms): 87 s on 16 vCPUs (AMD EPYC).", "RPBE bands of a bulk crystal, in VASP (8 atoms): 421 s on 32 vCPUs (AMD EPYC).", "PBEsol relaxation of a wire, in VASP, 2 runs (4 atoms): 26 to 28 s each on 16 vCPUs (AMD EPYC, Intel Xeon).", "r²SCAN relaxation of a wire, in VASP (4 atoms): 70 s on 16 vCPUs (AMD EPYC).", "r²SCAN single point of a wire, in VASP, 4 runs (4 atoms): 83 to 165 s each on 16 vCPUs (AMD EPYC).", "r²SCAN bands of a wire, in VASP (4 atoms): 135 s on 16 vCPUs (AMD EPYC).", "r²SCAN single point of a bulk crystal, in VASP (8 atoms): 278 s on 16 vCPUs (AMD EPYC).", "PBEsol bands of a wire, in VASP (4 atoms): 92 s on 16 vCPUs (Intel Xeon).", "PBEsol single point of a bulk crystal, in VASP (8 atoms): 119 s on 16 vCPUs (AMD EPYC).", "RPBE bands of a wire, in VASP (4 atoms): 116 s on 16 vCPUs (AMD EPYC).", "RPBE single point of a bulk crystal, in VASP (8 atoms): 157 s on 16 vCPUs (AMD EPYC)."]}